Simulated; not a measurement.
{"defect": "interstitial F", "stack": "amorphous HfO₂ between TiN(001) electrodes", "series": ["Interstitial F, in a stack of amorphous HfO₂ between TiN(001) electrodes, by its depth", "Interstitial F inside the electrode, for amorphous HfO₂ between electrodes, by the electrode"], "model": "The clean cell has 289 atoms and an area of 116 Å², with sides of 10.8 and 10.8 Å. It repeats the electrode and the oxide with no vacuum, so it's a shorted capacitor with two interfaces, whose outer planes of metal are 18.8 Å apart. The electrode is 5 atomic planes of rock-salt TiN(001). It has r²SCAN's lattice. The oxide has its exact formula, with no further oxygen for the electrode. So thin a glass lies partly in layers along the electrodes. The learned potential PET-MAD melted the oxide and cooled it over 19 ps to its bulk's density, with springs that kept the electrode whole and the layers from mixing. r²SCAN took the lowest of 3 such stacks, tried 14 local disturbances on it (none of the last round lowered it by over 0.06 eV), and relaxed its atoms and period. It is one model, and a real interface has many structures. A barrier comes from a straight line through the oxide's inner potentials, extended towards the metal, though in a glass they can bend. ", "method": "Plane-wave PAW DFT, with waves that fade out about a cutoff of 510 eV and end at 561, a shifted 2×2×1 k-mesh and 0.2 eV of Gaussian smearing, extrapolated to none. The meta-GGA r²SCAN relaxed all the atoms. The screened hybrid HSE06, the meta-GGA LAK and the GGA PBEsol are single points on its structures. Each functional's last run had a search for lower electronic states, and a free spin unless a note says otherwise. A hybrid gives the oxide the widest gap of these, and is the least suited to the metal. The learned potential PET-MAD tried it in 14 voids of this region, and relaxed 53 more starts around the best. r²SCAN relaxed 6 of the resulting forms. Before r²SCAN's lowest form was chosen, another learned potential relaxed 64 distortions of the best so far, and r²SCAN relaxed 1 of the new forms that it gave. The lattice is the clean stack's. Every formation energy includes r²SCAN's step to a 4×4×1 mesh, which is +0.04 eV. The oxide's band edges are its bulk's in the same functional, lined up by the potential at its inner atoms. A glass's lie in the tails of its bands. The cell is neutral, so any charge on the defect comes from the electrodes, whose Fermi level sets it. Every value is for this cell's 8.6 × 10¹³ defects per cm², with no correction to a lone defect. Inside the oxide that density favours smaller charges, lowers a positive defect's levels and raises a negative one's. No value has vibrations or temperature.", "known_errors": "Against 10 measured barriers for electrons, in stacks with stoichiometric interfaces, HSE06 was 1.34 eV off on average (42% of their size), mostly too low. That failed our check, as it did no better between like cases than predicting no change. Against 8 measured barriers for electrons, in stacks with oxidised interfaces, HSE06 was 0.80 eV off on average (25% of their size), mostly too low. That failed our check, as it did no better between like cases than predicting no change. A defect's shift of the barrier had the measured sign in 9 of 9 cases in HSE06, as a median over sites, though 7 of those medians were under 0.1 eV. No formation energy or size of a shift was checked. Where this model's barriers differ from a real gate's, a defect inside the oxide can take another charge there, and its energy differs by about its charge times that. In r²SCAN, doubling the cell's area (at one k-point) lowered the formation energies of charged defects inside the oxide by 0.07 to 0.21 eV in HfO₂ (four cases, averaging 3.5% of their mean size) and by 0.4 to 0.5 eV in SiO₂ (three, 23%). It moved two in amorphous Al₂O₃ by −0.1 and +0.7 eV, the second of which had rebuilt the small cell's glass, and two at an interface by up to 0.06 eV. A harder search, from other random starts, agreed within 0.02 eV in 22 of 23 sampled cases, and lowered one O vacancy in a glass by 1.4 eV (23%). Both used only PET-MAD. Further starts from another learned potential lowered 5 of 50 cases by over 0.1 eV, by a median of 0.4 eV (19%) and up to 4.8, and the method says whether this case had those. No search annealed, so a lower form can still be missed, above all in a glass.", "notes": ["It's only metastable here: a relaxation in which the atom left this region gave a lower formation energy, of about 1.02 eV in r²SCAN.", "The barrier's shift is this form's, and not the defect's in general. In r²SCAN another form is as low, within 0.01 eV, and at this cell's density shifts it by +0.15 eV instead of +0.01.", "HSE06 gave no result. It ran out of memory or crashed, on the largest machine too."], "conventions": "A formation energy exchanges atoms with F₂ molecules. Edges and peaks count from the Fermi level, and the near atoms' places from the defect, with z rising through the oxide from interface 1 to 2. The barrier runs from the Fermi level to the oxide's conduction edge. The bands' shift fades towards a far electrode because the two are shorted. The barrier's shift follows that of the bands back to the nearer interface, and a positive one raises the electrode's effective work function.", "formation_energy_eV": {"LAK": 1.78, "r²SCAN": 1.64, "PBEsol": 1.5}, "electron_barrier_of_the_clean_interface_eV": {"LAK": 1.04, "r²SCAN": 1.04, "PBEsol": 0.93}, "shift_of_that_barrier_eV": {"LAK": 0.01, "r²SCAN": 0.01, "PBEsol": 0.0}, "agreement_of_the_functionals": {"formation_energy": "the same sign in all, with a spread of 0.28 eV, or 17% of its mean size", "shift_of_the_barrier": "within 0.02 eV of zero in all, with a spread of 0.01 eV"}, "relaxed_structure": {"r²SCAN": {"bonds_angstrom": {"F290": {"Ti64": 2.22, "Ti102": 2.25, "Ti86": 2.28, "Ti93": 2.28, "Ti94": 2.36}}, "new_bonds_between_host_atoms_angstrom": {"N82–N112": 1.4, "N82–Ti117": 2.06, "N82–Ti123": 2.16}, "broken_bonds_angstrom": {"Ti64–N82": 4.4, "N82–Ti86": 3.3, "N82–Ti93": 3.25, "N82–Ti102": 4.27, "Ti94–N112": 2.92, "N112–Ti116": 2.74}, "largest_move_of_a_host_atom_angstrom": {"within 5 Å": 2.34, "beyond": 0.15}, "near_atoms_angstrom": {"F290": [0.0, 0.0, 0.0], "Ti64": [-0.03, -0.02, -2.22], "Ti102": [2.2, 0.43, 0.09], "Ti86": [-0.46, 2.23, 0.1], "Ti93": [0.38, -2.24, 0.15], "Ti94": [-2.32, -0.47, 0.02], "N82": [-1.6, -0.32, 1.88], "Ti116": [0.14, 0.19, 2.68], "N59": [0.36, -2.08, -1.97], "N70": [2.02, 0.4, -2.03], "N54": [-0.45, 2.04, -2.02], "N99": [2.42, -1.64, 0.1], "N60": [-2.1, -0.43, -2.01], "N92": [1.61, 2.47, 0.09], "N83": [-2.52, 1.63, 0.08], "N122": [2.03, 0.43, 2.17], "N106": [-0.4, 2.06, 2.18]}}}, "other_minima_without_the_electronic_search": {"r²SCAN": [{"eV_higher": 0.15, "bonded_to": "three Ti"}, {"eV_higher": 0.29, "bonded_to": "four Ti"}, {"eV_higher": 0.51, "bonded_to": "four Ti"}]}, "electrons": {"LAK": {"oxide_edges_nearest_the_defect_in_the_clean_stack_eV": {"valence": -3.55, "conduction": 1.04}, "bader_charges": {"F290": -0.88, "Ti64": 1.86, "Ti102": 1.88, "Ti86": 1.87, "Ti93": 1.83, "Ti94": 1.86}, "their_changes_from_the_clean_stack": {"Ti64": -0.03, "Ti102": -0.03, "Ti86": -0.03, "Ti93": -0.04, "Ti94": -0.01}, "spin_on_the_near_atoms_muB": 0.0, "shift_of_the_oxide's_bands_eV_by_distance_from_that_interface": {"4 Å": 0.0, "7 Å": 0.0, "9 Å": 0.01, "12 Å": 0.01, "14 Å": 0.0}}, "r²SCAN": {"oxide_edges_nearest_the_defect_in_the_clean_stack_eV": {"valence": -3.4, "conduction": 1.04}, "bader_charges": {"F290": -0.87, "Ti64": 1.8, "Ti102": 1.81, "Ti86": 1.81, "Ti93": 1.77, "Ti94": 1.79}, "their_changes_from_the_clean_stack": {"Ti64": -0.03, "Ti102": -0.02, "Ti86": -0.02, "Ti93": -0.04, "Ti94": -0.01}, "spin_on_the_near_atoms_muB": 0.0, "shift_of_the_oxide's_bands_eV_by_distance_from_that_interface": {"4 Å": 0.0, "7 Å": 0.0, "9 Å": 0.01, "12 Å": 0.01, "14 Å": 0.0}}, "PBEsol": {"oxide_edges_nearest_the_defect_in_the_clean_stack_eV": {"valence": -2.97, "conduction": 0.93}, "bader_charges": {"F290": -0.85, "Ti64": 1.7, "Ti102": 1.72, "Ti86": 1.71, "Ti93": 1.68, "Ti94": 1.7}, "their_changes_from_the_clean_stack": {"Ti64": -0.02, "Ti102": -0.01, "Ti86": -0.01, "Ti93": -0.03, "Ti94": -0.01}, "spin_on_the_near_atoms_muB": 0.0, "shift_of_the_oxide's_bands_eV_by_distance_from_that_interface": {"4 Å": -0.01, "7 Å": 0.0, "9 Å": 0.0, "12 Å": 0.0, "14 Å": 0.0}}}, "run_times": ["survey of an interstitial's places with the learned potential PET-MAD (290 atoms): 64 s on 16 vCPUs (Intel Xeon).", "search of the defect's forms with the learned potential PET-MAD (290 atoms): 543 s on 16 vCPUs (AMD EPYC).", "relaxation with r²SCAN, 8 runs (289 to 290 atoms): 139 to 1,405 s each on 16 vCPUs (AMD EPYC, AMD EPYC 9755, AMD EPYC 9R45, Intel Xeon, Intel Xeon 6975P-C, Intel Xeon Platinum 8488C).", "single point with r²SCAN, 4 runs (289 to 290 atoms): 343 to 2,333 s each on 32 vCPUs (AMD EPYC, AMD EPYC 9755).", "relaxations with a learned potential, and not DFT (290 atoms): 13 s on one shared H100.", "single point with HSE06 (289 atoms): 304 s on one H200.", "run in the DFT code that needed a larger machine, 2 runs (290 atoms): 2,057 to 6,427 s each on 60 vCPUs (AMD EPYC).", "single point with HSE06, with no result as it stopped with an error: 2 s on one H100.", "single point with LAK, 2 runs (289 to 290 atoms): 721 to 1,474 s each on 32 vCPUs (AMD EPYC).", "single point with PBEsol, 2 runs (289 to 290 atoms): 436 to 1,548 s each on 32 vCPUs (AMD EPYC, AMD EPYC 9755)."]}